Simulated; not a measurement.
{"fragment": "AlCl3", "formula": "AlCl3", "covered_by": "Ru*, 24 in the cell, or 22.3 a nm²", "face": "RuAl(100)", "about": "Part of a network of reactions for the thermal atomic layer deposition of RuAl on itself. The slab was cut from the crystal at rev-vdW-DF2's lattice (a = 2.993 Å), and is 8.8 Å thick, with its lowest 57% of atoms held and Al outermost. In rev-vdW-DF2 it had the lowest surface energy of 8 endings of 5 low-index faces that aren't polar, each in its smallest cell, at chemical potentials midway between those of the film's equilibria with its two neighbouring solids. In rev-vdW-DF2's tests of this slab with Cl, CO and an adatom, a finer k-mesh than the energies' moved an energy of adsorption by up to 0.02 eV (0.9%), a wider cell (where the site was the same) by 0.02 eV (0.9%), and more held layers by 0.02 eV (1.2%), where the percentages are of those energies' mean size.", "method": "Plane-wave PAW DFT in our DFT code. rev-vdW-DF2 made the structures and vibrations, from starts that learned potentials proposed, and r²SCAN+rVV10, optB88-vdW and RPBE are single points on those structures. optB88-vdW is close kin to rev-vdW-DF2, so their agreement shows little. RPBE has no dispersion, so it binds large fragments too weakly, to the slab and to each other. A star marks what is adsorbed. Energies are electronic, with no zero-point energy unless they say so. PET-MAD ran with D3 dispersion. The slab is Al48Ru36, with its lowest 48 atoms held, in a cell of 1.07 nm² by 30 Å, with a dipole correction. Its k-mesh is 2×2 shifted for structures and 3×3 for energies, which are extrapolated from a Gaussian smearing of 0.2 eV. Each energy had a search for lower electronic states. rev-vdW-DF2's also tested for a magnet, and the other methods have spin only where it found one. In a bond or a structure the slab's atoms are marked (s) and the layer's (l), and z is from the slab's highest atom under the layer alone. Atoms count as bonded within 1.22 times the sum of their covalent radii plus 0.1 Å, and hollows of different stacking aren't told apart. Wavenumbers are with the slab held still, so by the reduced mass the stretch of a bond to one of its atoms is too low, by up to about half where that atom is much the lighter. The layer is held still too, so the stretch of a heavy atom's bond to one of its light atoms can be several times too low. The layer serves as the surface. Its atoms stay near their places in the lowest arrangement found in which all touch the slab, and none of the slab's moves by over about 1.8 Å. Each energy is taken against that layer alone. Whatever the equation names is added to the whole layer. Whether such a layer would form, or last at a process's temperature, isn't tested here.", "the_layer_alone_in_rev-vdW-DF2": {"copies_by_their_bonds": {"Ru to 4 Al and 1 Ru": 12, "Ru to 1 Al": 12}, "contacts_of_bonding_length_between_copies": {"Ru–Ru": 96}}, "known_errors": ["Against 9 binding energies of H, O and small molecules on Ru, Rh and Ir, derived from measurements, the mean absolute error was 0.33 eV (29% of the mean size) in rev-vdW-DF2, 0.49 (43%) in r²SCAN+rVV10, 0.33 (29%) in optB88-vdW and 0.29 (25%) in RPBE. In rev-vdW-DF2, all of them were too strong. RPBE's error is mostly that of NH₃ and two alkanes, which it binds too weakly or not at all. In rev-vdW-DF2, 7 differences between them of over 0.2 eV (0.61 on average) were 25% off, and 100% had the right sign. So rev-vdW-DF2 missed our pass mark (0.2 eV and 25%, with differences under 50% off and 85% right in sign). Trends between faces are barely tested. No measured case had a halogen, a precursor or a large ligand, or was on Mo or a compound.", "In all 26 whole reactions that were checked against tabulated enthalpies (of metal halides, carbonyls and RuO₄), all four methods put the way from the gaseous precursor to the film too far uphill, by a mean 1.6 to 1.9 eV a molecule (47% to 57% of the mean size). Their spread doesn't show this error, and how it's shared among the steps is unknown.", "That check is of clean faces. Among spectators only two values were checked, water's binding among O on Ru and CO's barrier to burning among O on Rh (with 0.44 of a layer, against the measured 0.5), and the mean absolute error was 0.18 eV (20% of the mean size) in rev-vdW-DF2, 0.33 (37%) in r²SCAN+rVV10, 0.18 (21%) in optB88-vdW and 0.27 (30%) in RPBE. These are too few for a pass.", "A lower arrangement may exist. A fragment that is no step's reactant has seldom had such a start.", "Of 161 random states and tops on covered faces, a search twice as long from another seed found one lower by over 0.1 eV for 29 (18%), by 1.12 eV at most, and only a higher one for 25. It found one for 1 of the 2 that had none.", "In 14 random cases with no spin in the narrower cells, VASP's r²SCAN+rVV10 gave the saddles' heights over their two ends within 0.008 eV of this program's on average (1.0% of their mean size), and 0.04 eV at worst."], "search": "The learned potential PET-MAD relaxed 112 starts, and then 64 changes to the lowest. The starts brought the free molecule down onto the layer, and as that could bond its centre to the surface, 48 more were docked. Another learned potential relaxed the lowest again, with more starts. DFT relaxed 5 of the proposed structures.", "reaction": "AlCl3(g) → AlCl3*", "its_energy_eV": {"covered": {"r²SCAN+rVV10": -3.79, "optB88-vdW": -3.86, "RPBE": -2.04, "signs": "agree"}, "clean": {"rev-vdW-DF2": -2.54, "r²SCAN+rVV10": -2.66, "optB88-vdW": -2.57, "RPBE": -1.67}}, "rise_from_the_clean_face_eV": {"r²SCAN+rVV10": -1.13, "optB88-vdW": -1.29, "RPBE": -0.37, "signs": "agree"}, "in_rev-vdW-DF2": {"bonded": "Al to 3 Ru; Cl to 2 Ru; Cl to 1 Ru", "bonded_on_the_clean_face": "Al to 4 Al and 1 Ru; Cl to 1 Al (×3)", "bonds_to_the_slab_Å": {"Al1–Ru(l)": [2.45, 2.96, 3.04], "Cl2–Ru(l)": [2.46, 2.47], "Cl4–Ru(l)": [2.39]}, "own_bonds_Å": {"Al1–Cl2": 2.44, "Al1–Cl3": 2.12, "Al1–Cl4": 2.31}, "bader_charge_e": 0.05, "bader_charges_e": {"Al1": 2.09, "Cl2": -0.6, "Cl3": -0.8, "Cl4": -0.65}, "work_function_eV": {"the_layer_alone": 5.1, "with_it": 5.45}, "moment_of_the_cell_μB": {"the_layer_alone": 11.41, "with_it": 0.89}, "wavenumbers_cm-1": "36 51 66 92 114 141 187 209 218 266 323 518", "structure_Å": "Al1 0.00 0.00 5.30; Cl2 1.58 -1.86 5.33; Cl3 0.42 0.97 7.13; Cl4 -1.82 -1.39 5.64; Ru(l) 2.08 -0.59 3.27; Ru(l) -1.68 -1.51 3.26; Ru(l) -0.25 0.93 3.04; Ru(l) 0.72 -2.94 3.29"}, "doubts": ["Some of these results are doubtful; see the notes after them."], "notes_on_the_results": {"doubts": ["AlCl3* moves distant atoms of the slab or the layer by up to 0.46 Å, so its energy may include a change of the face itself.", "In rev-vdW-DF2 1 of 5 starts of AlCl3* didn't stay as they were. The lowest of those became AlCl2* + Cl*, 0.48 eV below the given state, which may be short-lived.", "On PET-MAD 75 of 112 starts of AlCl3* broke up, so it may split as it lands. Its state is only the lowest that stayed whole.", "The layer itself may not last. In rev-vdW-DF2 a structure of it in which a copy rose out of contact with the slab lay 0.42 eV lower, and was set aside.", "The layer alone has a moment in r²SCAN+rVV10 that differs from rev-vdW-DF2's by over 2 μB, so that energy may include the slab's own magnetism."]}, "run_times": ["a search for a fragment's layers with the learned potential PET-MAD (109 atoms): 1,472 s on 16 vCPUs (AMD EPYC).", "anneals by molecular dynamics, and relaxations with a learned potential, and not DFT (108 atoms): 94 s on one shared H100.", "relaxations with a learned potential, and not DFT, 2 runs (108 to 112 atoms): 1 to 16 s each on one shared H100.", "rev-vdW-DF2 relaxation of a slab in our DFT code, 9 runs (108 to 112 atoms): 149 to 2,880 s each on 16 vCPUs (AMD EPYC, Intel Xeon).", "rev-vdW-DF2 single point on a slab in our DFT code, with a search for lower electronic states, 3 runs (108 to 112 atoms): 185 to 761 s each on 32 vCPUs (AMD EPYC).", "a search for a fragment's poses with the learned potential PET-MAD (112 atoms): 688 s on 16 vCPUs (AMD EPYC).", "r²SCAN+rVV10 single point on a slab in our DFT code, with a search for lower electronic states, 2 runs (108 to 112 atoms): 306 to 1,343 s each on 32 vCPUs (AMD EPYC, Intel Xeon).", "optB88-vdW single point on a slab in our DFT code, with a search for lower electronic states, 2 runs (108 to 112 atoms): 135 to 313 s each on 32 vCPUs (AMD EPYC).", "RPBE single point on a slab in our DFT code, with a search for lower electronic states, 2 runs (108 to 112 atoms): 267 to 379 s each on 32 vCPUs (AMD EPYC).", "rev-vdW-DF2 single point on a slab in our DFT code, with a search for lower electronic states (108 atoms): 555 s on 16 vCPUs (Intel Xeon).", "rev-vdW-DF2 force constants of an adsorbate by finite differences in our DFT code (112 atoms): 1,236 s on 16 vCPUs (AMD EPYC)."]}